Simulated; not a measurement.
{"formula": "Cu2ZnSiS4", "space_group": "Pmn2_1", "property": "an insulator's optical gap, which is its quasiparticle gap less the exciton's binding", "method": {"name": "G₀W₀ with the Wannier–Mott model, starting from the crystal as relaxed in r²SCAN", "program": "dft", "as_run": ["Optical gap by G₀W₀, with the Wannier–Mott model in place of the Bethe–Salpeter equation, in the DFT code, from r²SCAN's states on its structure from r²SCAN. Spin–orbit coupling, phonons and the ions' screening are left out."], "by_quantity": ["optical gap: G₀W₀ and the Wannier–Mott model, for the lowest exciton, which may be dark or indirect; with the binding by the Wannier–Mott model"], "in_general": "The lowest singlet exciton's binding energy is taken off G₀W₀'s gap from r²SCAN. Spin–orbit coupling, phonons and the ions' screening are left out. The result missed 45 measured optical gaps above 3 eV by 0.4 eV on average, against HSE06's 0.8. It averaged 0.3 eV too low above 5 eV. Those tests extrapolated the basis, where this calculation takes the DFT code's correction for it, and their errors needn't hold where compact d or f levels form a band edge. The DFT code calculates the quasiparticle levels and solves the equation. Our own scripts extrapolate both in k-points, apply the DFT code's correction for the incomplete basis, subtract the binding from the gap, and use the Wannier–Mott formula for an exciton that is too wide.", "caveats": ["No parameter was fitted to measurement, but r²SCAN is G₀W₀'s usual start here because it came nearest to measured gaps in tests, which may have included this crystal."]}, "notes": ["Optical gap by G₀W₀, with the Wannier–Mott model in place of the Bethe–Salpeter equation, in the DFT code, from r²SCAN's states on its structure from r²SCAN. Spin–orbit coupling, phonons and the ions' screening are left out."], "caution": "Some of these results are doubtful; see the notes after them.", "structure": {"cell": {"a": 7.311, "b": 6.41, "c": 6.116}, "sites": [["Cu", "4b", 0.248, 0.1717, 0], ["Zn", "2a", 0, 0.3483, 0.4908], ["Si", "2a", 0, 0.6702, 0.9897], ["S", "2a", 0, 0.3553, 0.8738], ["S", "2a", 0, 0.6804, 0.3405], ["S", "4b", 0.2371, 0.8341, 0.8712]], "relaxed_in": "r²SCAN", "starting_structure": "a measured one from the Crystallography Open Database"}, "values": {"optical_gap_by_G₀W₀_and_the_Wannier–Mott_model_in_eV": "2.7 (with the binding by the Wannier–Mott model)", "energy_of_the_lowest_direct_exciton_by_G₀W₀_and_the_Wannier–Mott_model_in_eV": 2.7, "excess_of_the_least_direct_gap_over_the_band_gap_by_G₀W₀_before_the_exciton_in_eV": 0, "binding_energy_of_the_exciton_that_the_optical_gap_counts_in_eV": "0.06 (by the Wannier–Mott model)", "band_gap_by_G₀W₀_before_the_exciton_in_eV": 2.76, "is_found_to_have_a_dark_or_weak_lowest_exciton_with_no_bright_line_within_0.4_eV_(counted_as_no_if_its_brightness_isn't_calculated)": false}, "notes_on_the_results": {"notes": ["Band gap by G₀W₀: 2.76 eV, direct, at Γ.", "The bands' curvature at r²SCAN's least direct gap suggests an exciton with a radius of 18 Å, too wide for the equation's k-meshes, so the equation wasn't tried. The Wannier–Mott model stands in, with r²SCAN's masses and an electronic permittivity of 6.70 by perturbation theory. It gives a binding energy of 0.06 eV. The exciton's brightness isn't calculated.", "Optical gap: 2.70 eV, with a numerical error of about 0.25 eV. That error's share from the basis isn't measured for this crystal, but is taken as 40% of G₀W₀'s correction for it, and at least 0.25 eV.", "The compact d levels of Cu and Zn converge very slowly with the basis in GW, so where they form a band edge, the gap rests on the DFT code's correction for that basis, and may be off by a few tenths of an eV. But its accuracy isn't established for Zn, where the error may be larger."], "on_the_method": {"caveats": ["The bands' curvature at r²SCAN's least direct gap suggests an exciton with a radius of 18 Å, too wide for the equation's k-meshes, so the equation wasn't tried. The Wannier–Mott model stands in, with r²SCAN's masses and an electronic permittivity of 6.70 by perturbation theory. It gives a binding energy of 0.06 eV.", "The compact d levels of Cu and Zn converge very slowly with the basis in GW, so where they form a band edge, the gap rests on the DFT code's correction for that basis, and may be off by a few tenths of an eV. But its accuracy isn't established for Zn, where the error may be larger."], "uncertainty_of_the_calculation": {"optical gap": "0.25 eV"}}}, "run_times": {"this_calculation": ["G₀W₀@r²SCAN quasiparticle energies with their ground state, 2 runs (16 atoms, 729 bands, 100 eV screening cutoff): 48 s (8 k-points) and 1.9 min (16 k-points) on 4 vCPUs (AMD EPYC).", "G₀W₀@r²SCAN quasiparticle energies without the basis correction, with their ground state (16 atoms, 16 k-points, 729 bands, 100 eV screening cutoff): 81 s on 4 vCPUs (Intel Xeon).", "G₀W₀@r²SCAN quasiparticle energies with the basis correction, with their ground state (16 atoms, 16 k-points, 454 bands, 101 eV screening cutoff): 62 s on 4 vCPUs (Intel Xeon).", "r²SCAN single point with band energies (16 atoms, 36 k-points, bands at 2 k-points): 15 s on 4 vCPUs (AMD EPYC).", "r²SCAN single point with band energies (16 atoms, 150 k-points, bands at 53 k-points): 32 s on 16 vCPUs (AMD EPYC).", "r²SCAN DFPT permittivity and Born charges with their ground state (16 atoms, 96 k-points, 384-point k-mesh for the field's response in a reduced basis): 2.4 min on 16 vCPUs (AMD EPYC).", "Together these used 68 vCPU-minutes."]}}